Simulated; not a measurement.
{"material": "amorphous SiO₂/largely crystalline HfO₂ with an oxide layer of Sm, at 10.9×10¹⁴ cations/cm²", "family": "thinner and thicker dipole layers between amorphous silica and largely crystalline hafnia", "design": {"dopant": "Sm", "codopant": null, "share": 50, "cations": 12}, "added_cations_1e14_per_cm2": {"Sm": 10.88}, "method": "Learned potentials made this structure. NEP89 quenched the two films, and PET-MAD relaxed them, and then, with every mass set to 25 u, melted the middle of the stack at 5000 K, held it at 3200 K for 4.5 ps, cooled it to 1400 K in 9 ps and then to 100 K, and relaxed it. r²SCAN in our DFT code at 500 eV (PAW, Γ point, dipole correction) then relaxed it for up to 12 steps, towards 0.12 eV/Å. Atoms tagged 0 stayed where the potentials put them, and those tagged 2 moved as one body. The undoped stacks' and crystalline oxides' values were calculated beforehand in our DFT code, with the same PAW files. A threshold shift is the vacuum step of a blank, which is the same stack with a layer of HfO₂, less this stack's. The learned potential is poor for open 4f shells, so it melted Y in place of Sm, and only the DFT relaxation tells the two apart. There Sm is trivalent, with its 4f electrons held in the core, so their levels are left out of the gap. The blank's layer has as many cations as this one. What HSE06 adds to the blank is taken from a blank with eight. No cell was tested for whether bonds still join the silica to the hafnia.", "check_against_measurements": "At this dose the method failed its check. With La, Al and Y, mean shifts from the blank were 0.37 V off, where predicting no shift gives 0.29, though the three came out in the measured order. From the stack with no layer, which wasn't the check's zero, they were 0.20 V off. The measured values were interpolated or scaled from other doses, and the other elements and quantities are unchecked at this one. No measured shift was compared for Sm.", "limits": "There is no silicon channel, gate metal or fixed charge, and the layer was put at the interface by hand. The potentials have no explicit long-range electrostatics. PET-MAD's energies favour large dipoles more than r²SCAN's do, so it probably exaggerates differences between layers. The slab's free faces can set its gap. The melt's height is fixed by an assumed volume for each oxide, which the added thickness mostly repeats.", "note": "This is one small glass. Its step scatters from glass to glass by 0.6 to 1.2 V, depending on the layer, so only the mean of many is a prediction. A state's shares are as our DFT code divides it among the atoms, and another division would give other shares.", "caution": "Some of these results are doubtful; see the notes after them.", "zero_of_the_shifts": "The blank only adds HfO₂ to HfO₂, which should shift nothing, yet its vacuum step lies 0.41 ± 0.05 V from that of the stack with no layer, for an unknown cause. So the zero of these shifts is unsure by about that much, and those from the blank were mostly more negative than the measured ones.", "threshold_shift_of_all_cells_V": {"mean": -0.687, "standard_error": 0.083, "cells": 125, "mean_from_the_stack_with_no_layer": -0.275}, "r2SCAN": {"vacuum_step_hafnia_less_silica_eV": -1.657, "slab_gap_eV": 3.189, "highest_filled_state_shares": {"Si": 0.0, "O": 0.93, "Hf": 0.01, "Sm": 0.06}, "lowest_empty_state_shares": {"Si": 0.0, "O": 0.51, "Hf": 0.47, "Sm": 0.02}, "threshold_shift_V": 1.015, "largest_force_left_eV_per_angstrom": 0.084, "dopants": {"Sm": {"effective_coordination_number": 5.45, "oxygen_bond_angstrom": 2.331, "share_of_its_oxygens_on_Si": 0.29, "share_of_its_oxygens_on_Hf": 0.63}}, "Si_O_Si_bridges": 43, "oxygens_on_one_Si": 10, "O_O_bonds": 0}, "structure_from_the_learned_potentials": {"cell_angstrom": [10.5, 10.5, 31.0], "elements": "Si Si O O Si O Si O Si Si O O O O O O Si O O Si O O Si O O O O O Si O O O O Si O O Si Si O O Si O Si Si O O Si Si O O O O O O Si O O O O O O O Si O O Si O Si Si O O Si O O O O O O Hf O Hf O O O Hf O O O O O O O Hf O O Hf O O O Hf O Hf Hf Hf Hf O Hf O Hf Hf O Hf O O O O O Hf O O Hf Hf O O Hf Hf O O O O O O O O O Hf Hf O O O Hf O Hf Hf O O O O Sm Sm O O Sm Sm Sm O O Sm O O O Sm Sm Sm O Sm O O O Sm O Sm O O", "tags": "010100001110000111011110010011111110011000011100010101100011100111101110222111122111211111221222111121221221211221212112212121111211122211211112111111111111111111111111111111", "positions_angstrom": [[4.026, 0.804, 6.131], [7.767, 3.483, 11.95], [7.85, 9.579, 5.285], [6.072, 7.651, 10.005], [6.425, 9.243, 6.043], [7.815, 1.216, 8.499], [9.622, 6.257, 5.96], [5.628, 2.714, 8.779], [4.756, 7.63, 10.981], [2.535, 2.681, 10.753], [1.288, 8.199, 11.159], [0.784, 2.546, 5.44], [5.471, 4.987, 5.492], [0.204, 5.222, 5.26], [9.85, 6.064, 7.579], [3.495, 7.448, 10.015], [6.86, 1.988, 9.56], [3.173, 1.72, 11.881], [6.724, 6.075, 7.552], [6.742, 6.288, 9.203], [10.399, 4.47, 9.733], [3.572, 3.743, 10.15], [0.099, 4.468, 11.332], [9.876, 7.841, 5.614], [8.093, 5.905, 5.451], [4.615, 9.063, 11.756], [2.8, 4.302, 5.38], [1.184, 4.244, 7.453], [5.968, 5.83, 13.273], [6.377, 0.928, 10.713], [2.025, 7.224, 13.635], [2.025, 1.744, 9.539], [7.931, 9.974, 12.522], [4.735, 4.033, 9.056], [5.649, 5.178, 9.687], [3.598, 0.368, 7.665], [8.024, 10.09, 8.409], [0.881, 7.368, 12.505], [5.001, 5.331, 14.517], [4.524, 2.376, 5.975], [1.084, 0.961, 5.744], [5.212, 10.276, 5.659], [9.383, 9.387, 5.855], [1.981, 7.984, 9.708], [9.314, 3.949, 12.184], [0.859, 1.154, 13.352], [1.238, 4.073, 5.841], [2.177, 0.593, 8.454], [4.113, 4.438, 7.632], [4.722, 8.662, 14.391], [6.049, 7.687, 5.644], [0.49, 5.882, 11.943], [2.629, 0.649, 5.263], [8.339, 9.446, 9.825], [6.908, 0.678, 12.241], [6.734, 9.429, 7.645], [9.28, 9.691, 7.46], [1.032, 0.646, 7.331], [7.625, 3.177, 10.367], [1.345, 3.444, 11.552], [1.345, 6.628, 8.981], [10.432, 10.447, 5.162], [4.257, 4.004, 6.075], [9.991, 8.107, 12.911], [6.716, 4.526, 12.581], [2.46, 1.392, 13.307], [1.986, 9.508, 9.077], [0.467, 5.274, 8.473], [4.553, 9.741, 13.224], [4.977, 6.502, 12.143], [3.134, 10.443, 13.709], [6.55, 6.152, 5.958], [5.534, 9.806, 25.026], [8.0, 8.387, 23.683], [2.984, 9.93, 25.139], [7.553, 2.085, 12.744], [3.87, 6.249, 20.851], [0.246, 1.161, 23.071], [2.309, 4.779, 20.611], [0.007, 9.957, 25.182], [9.836, 1.383, 24.829], [4.018, 3.627, 20.991], [0.292, 8.25, 23.159], [2.511, 6.605, 16.4], [9.603, 4.72, 24.696], [7.983, 9.123, 18.823], [4.118, 1.85, 19.018], [0.547, 7.752, 18.521], [7.541, 9.903, 21.455], [0.175, 4.852, 23.041], [3.096, 6.587, 25.067], [8.024, 4.535, 23.512], [5.127, 1.886, 20.79], [0.6, 3.046, 24.976], [8.469, 6.413, 25.157], [6.756, 9.991, 23.456], [2.441, 5.076, 18.72], [0.482, 4.695, 14.846], [5.423, 5.112, 23.03], [0.486, 2.722, 14.854], [5.564, 1.331, 23.22], [3.995, 8.589, 21.208], [4.239, 8.269, 24.578], [1.929, 3.042, 23.45], [8.296, 0.525, 19.702], [2.752, 8.296, 23.163], [1.64, 9.993, 23.533], [5.47, 5.176, 18.724], [4.291, 1.083, 24.83], [2.877, 2.201, 17.524], [6.723, 6.353, 16.456], [9.661, 8.062, 24.734], [0.409, 6.472, 25.038], [5.416, 8.34, 22.846], [2.829, 4.834, 23.222], [9.353, 7.383, 20.702], [5.817, 1.773, 25.838], [5.562, 4.992, 20.812], [4.501, 8.369, 17.136], [8.686, 2.992, 25.538], [6.965, 6.361, 23.64], [0.719, 8.304, 20.38], [8.075, 0.903, 24.108], [10.22, 10.084, 19.963], [4.358, 4.97, 24.732], [7.464, 8.169, 20.48], [8.89, 1.298, 17.893], [4.444, 10.459, 21.028], [1.289, 6.447, 21.371], [3.515, 3.047, 24.901], [1.716, 9.939, 21.499], [7.174, 6.282, 21.469], [3.15, 0.379, 16.911], [5.588, 6.799, 25.014], [2.769, 1.178, 23.309], [1.722, 6.497, 23.469], [0.777, 1.197, 20.845], [5.497, 8.16, 19.894], [6.047, 4.326, 25.518], [6.432, 1.017, 19.488], [5.587, 4.709, 16.649], [2.749, 8.405, 19.678], [10.14, 2.877, 18.386], [6.876, 2.84, 24.598], [6.054, 0.027, 16.673], [0.965, 2.582, 16.772], [2.542, 2.682, 14.301], [3.791, 3.756, 16.55], [8.27, 8.032, 11.347], [8.53, 5.466, 15.479], [9.464, 4.286, 17.175], [8.128, 6.279, 9.983], [0.621, 5.85, 17.474], [9.416, 5.271, 21.238], [9.746, 8.996, 17.181], [7.189, 6.805, 13.717], [9.58, 7.006, 16.386], [9.788, 10.095, 14.02], [9.482, 2.081, 20.364], [9.307, 1.731, 14.866], [1.386, 1.898, 19.087], [3.847, 6.816, 18.488], [6.392, 8.466, 15.801], [4.824, 10.227, 18.341], [6.981, 3.552, 16.068], [2.695, 5.306, 14.686], [0.684, 9.539, 15.658], [0.056, 4.549, 19.608], [1.515, 3.028, 21.493], [7.556, 1.387, 16.106], [5.635, 0.444, 13.242], [2.765, 8.871, 15.684], [8.312, 9.662, 15.594], [6.589, 3.3, 21.0]]}, "structure_after_r2SCAN": {"cell_angstrom": [10.5, 10.5, 31.0], "elements": "Si Si O O Si O Si O Si Si O O O O O O Si O O Si O O Si O O O O O Si O O O O Si O O Si Si O O Si O Si Si O O Si Si O O O O O O Si O O O O O O O Si O O Si O Si Si O O Si O O O O O O Hf O Hf O O O Hf O O O O O O O Hf O O Hf O O O Hf O Hf Hf Hf Hf O Hf O Hf Hf O Hf O O O O O Hf O O Hf Hf O O Hf Hf O O O O O O O O O Hf Hf O O O Hf O Hf Hf O O O O Sm Sm O O Sm Sm Sm O O Sm O O O Sm Sm Sm O Sm O O O Sm O Sm O O", "tags": "010100001110000111011110010011111110011000011100010101100011100111101110222111122111211111221222111121221221211221212112212121111211122211211112111111111111111111111111111111", "positions_angstrom": [[4.026, 0.804, 6.131], [7.787, 3.544, 11.877], [7.85, 9.579, 5.285], [6.078, 7.627, 9.942], [6.425, 9.243, 6.043], [7.815, 1.216, 8.499], [9.622, 6.257, 5.96], [5.628, 2.714, 8.779], [4.752, 7.66, 10.89], [2.548, 2.669, 10.718], [1.3, 8.184, 11.14], [0.784, 2.546, 5.44], [5.471, 4.987, 5.492], [0.204, 5.222, 5.26], [9.85, 6.064, 7.579], [3.497, 7.484, 9.926], [6.875, 2.007, 9.54], [3.26, 1.723, 11.81], [6.724, 6.075, 7.552], [6.74, 6.253, 9.182], [10.423, 4.492, 9.752], [3.544, 3.776, 10.134], [0.162, 4.45, 11.339], [9.876, 7.841, 5.614], [8.093, 5.905, 5.451], [4.672, 9.111, 11.637], [2.8, 4.302, 5.38], [1.184, 4.244, 7.453], [5.942, 5.877, 13.149], [6.375, 0.983, 10.706], [2.068, 7.315, 13.624], [2.019, 1.758, 9.509], [7.954, 10.037, 12.477], [4.728, 4.028, 9.051], [5.644, 5.162, 9.686], [3.598, 0.368, 7.665], [8.024, 10.09, 8.409], [0.942, 7.326, 12.476], [5.062, 5.348, 14.421], [4.524, 2.376, 5.975], [1.084, 0.961, 5.744], [5.212, 10.276, 5.659], [9.383, 9.387, 5.855], [1.972, 7.992, 9.671], [9.309, 4.08, 12.171], [0.942, 1.146, 13.26], [1.238, 4.073, 5.841], [2.177, 0.593, 8.454], [4.113, 4.438, 7.632], [4.769, 8.614, 14.226], [6.049, 7.687, 5.644], [0.778, 5.775, 11.98], [2.629, 0.649, 5.263], [8.333, 9.457, 9.822], [6.936, 0.739, 12.216], [6.734, 9.429, 7.645], [9.28, 9.691, 7.46], [1.032, 0.646, 7.331], [7.684, 3.197, 10.306], [1.32, 3.336, 11.538], [1.337, 6.633, 8.965], [10.432, 10.447, 5.162], [4.257, 4.004, 6.075], [9.997, 7.919, 12.891], [6.723, 4.589, 12.475], [2.536, 1.386, 13.226], [1.962, 9.524, 9.081], [0.467, 5.274, 8.473], [4.606, 9.749, 13.126], [4.899, 6.513, 12.052], [3.184, 10.429, 13.609], [6.55, 6.152, 5.958], [5.49, 9.625, 24.954], [7.956, 8.206, 23.611], [2.94, 9.749, 25.067], [7.575, 2.161, 12.7], [3.833, 6.052, 20.776], [0.204, 0.992, 23.001], [2.308, 4.568, 20.57], [-0.037, 9.776, 25.11], [9.792, 1.202, 24.757], [4.017, 3.449, 21.024], [0.238, 8.047, 23.082], [2.518, 6.434, 16.315], [9.558, 4.54, 24.624], [7.875, 8.966, 18.748], [4.137, 1.802, 19.028], [0.579, 7.488, 18.475], [7.511, 9.717, 21.385], [0.137, 4.656, 22.977], [3.051, 6.406, 24.994], [7.98, 4.354, 23.44], [5.153, 1.746, 20.788], [0.555, 2.865, 24.903], [8.424, 6.232, 25.085], [6.711, 9.81, 23.384], [2.486, 4.676, 18.666], [0.447, 4.601, 14.768], [5.382, 4.932, 22.973], [0.561, 2.646, 14.823], [5.519, 1.15, 23.148], [3.972, 8.427, 21.142], [4.195, 8.088, 24.505], [1.884, 2.861, 23.378], [8.271, 0.338, 19.637], [2.707, 8.115, 23.091], [1.596, 9.812, 23.46], [5.539, 4.995, 18.679], [4.246, 0.902, 24.758], [2.926, 2.221, 17.539], [6.775, 6.221, 16.381], [9.617, 7.881, 24.662], [0.364, 6.292, 24.966], [5.367, 8.167, 22.788], [2.785, 4.653, 23.15], [9.294, 7.145, 20.578], [5.772, 1.592, 25.766], [5.539, 4.831, 20.749], [4.502, 8.227, 17.018], [8.642, 2.812, 25.466], [6.921, 6.18, 23.567], [0.675, 8.076, 20.315], [8.03, 0.722, 24.036], [10.191, 9.862, 19.862], [4.314, 4.789, 24.659], [7.429, 7.991, 20.399], [8.927, 1.044, 17.826], [4.464, 10.294, 20.975], [1.27, 6.251, 21.291], [3.471, 2.866, 24.828], [1.664, 9.75, 21.437], [7.101, 6.123, 21.42], [3.16, 0.426, 16.846], [5.543, 6.618, 24.941], [2.725, 0.997, 23.236], [1.678, 6.316, 23.396], [0.742, 0.998, 20.75], [5.461, 7.969, 19.845], [6.003, 4.145, 25.445], [6.452, 0.951, 19.454], [5.631, 4.628, 16.564], [2.725, 8.256, 19.625], [10.12, 2.667, 18.286], [6.832, 2.659, 24.526], [6.034, -0.074, 16.57], [1.039, 2.66, 16.753], [2.618, 2.67, 14.224], [3.823, 3.726, 16.448], [8.226, 7.966, 11.361], [8.547, 5.278, 15.213], [9.324, 3.985, 17.046], [8.125, 6.206, 9.952], [0.591, 5.562, 17.325], [9.271, 4.931, 21.142], [9.769, 8.898, 17.175], [7.143, 6.891, 13.545], [9.555, 6.855, 16.278], [9.868, 10.043, 13.909], [9.453, 1.893, 20.304], [9.385, 1.714, 14.768], [1.358, 1.661, 19.001], [3.799, 6.623, 18.379], [6.46, 8.347, 15.672], [4.799, 10.111, 18.295], [6.938, 3.499, 15.815], [2.753, 5.207, 14.506], [0.714, 9.549, 15.638], [0.02, 4.336, 19.455], [1.472, 2.834, 21.416], [7.553, 1.328, 16.006], [5.67, 0.469, 13.213], [2.788, 8.765, 15.557], [8.363, 9.61, 15.5], [6.625, 3.178, 21.002]]}, "notes_on_the_results": {"known_limit": "Where our DFT code holds a lanthanide's 4f shell in the core, it uses pslibrary's PAW files with an added f projector. That projector was set by agreement with VASP, so a repeat in VASP isn't wholly independent. "}, "run_times": ["melt and quench of 2 cells with the learned potential PET-MAD, 64 runs (174 atoms): 2,109 to 6,602 s each on 4 vCPUs (AMD EPYC, Intel Xeon).", "r²SCAN relaxation in our DFT code, 126 runs (174 atoms): 210 to 1,578 s each on 16 vCPUs (AMD EPYC, Intel Xeon).", "HSE06 single point in our DFT code, 4 runs (174 atoms): 785 to 1,140 s each on 16 vCPUs (AMD EPYC, Intel Xeon)."]}